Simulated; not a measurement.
{"formula": "Ba2Ti4O9F2", "space_group": "C2/m", "property": "point defect", "of": {"defect": "O on F's site"}, "method": {"name": "r²SCAN supercell at one k-point, searched from several starting structures in PBEsol, relaxed in VASP, given its energies by single points in our DFT code, corrected for its size, and set against HSE06's band edges", "program": "VASP 6.6.1 for the supercells' structures, with our DFT code for their energies, our DFT code for the band edges and the permittivity, and pydefect 0.10.1 for the correction", "known_error": "This sort of defect wasn't checked systematically, but donors' levels deeper than 0.1 eV were 0.4 eV from measured ones on average, and anion vacancies' 0.6 eV; formation energies were 0.5 eV off for Schottky and Frenkel pairs, nearly all in halides, and a like calculation of neutral oxygen vacancies was 0.8 eV off. All those tests but the oxygen vacancies' had VASP's energies for the supercells, and not our DFT code's. The cells weren't relaxed again in our DFT code, which would usually change the energies only slightly. A capture's relaxation and emission peak are more sensitive to that."}, "notes": ["Charges from +1 to −1 were calculated, in a supercell of 85 atoms whose images lie 10.4 Å apart. There, at one mean-value k-point, away from Γ, VASP relaxed ten defect structures with PBEsol, and then, with r²SCAN, the best at each charge that the defect held. A relaxation stops, often at its first step in the second functional, once it is predicted to gain under 4 meV more in the first or 8 meV in the second, and that gain is counted. One that runs out of steps may have up to 50 meV left. The size correction (after Kumagai and Oba) uses a static permittivity of 23 to 61 by axis.", "Each charge's spin was chosen at a k-point that splits degenerate levels, and in PBEsol unless another came close there, so a higher one may be the true one. Only the nearest neighbours are listed, so longer bonds may be left out. In such a compound of Ti, HSE06's gap may be too wide as well as too narrow, and the levels' depths err with it. The edges' error also passes into the formation energies of charged states, and of those with a shallow or localised carrier.", "The remaining notes are on the crystal's structure and ground state.", "The gap in r²SCAN is typically 20 to 30% too narrow, by our tests."], "caution": "Some of these results are doubtful; see the notes after them.", "values": {"host_band_gap_eV": 4.11, "stable_charges": null, "transition_levels": [{"charges": "+1/0", "above_valence_band_eV": null, "below_conduction_band_eV": null}, {"charges": "0/-1", "above_valence_band_eV": null, "below_conduction_band_eV": null}], "formation_energy_with_fermi_level_at_valence_band_top_eV": {"+1": null, "0": 1.95, "-1": 3.18}, "formation_energy_with_fermi_level_in_mid_gap_eV": 1.13, "growth_for_these_energies": {"favours_the_defect": "most", "chemical_potentials_from_elements_at_0_K_eV": {"O": -1.1, "F": -3.15}, "in_equilibrium_with": ["O₂ gas at 1000 K and 1 bar", "solid BaF₂ from the Materials Project", "solid Ba₂Ti₉O₂₀ from the Materials Project", "solid Ba₄Ti₁₃O₃₀ from the Materials Project"]}, "opposite_growth": {"chemical_potentials_from_elements_at_0_K_eV": {"O": -3.79, "F": -4.5}, "in_equilibrium_with": ["solid BaF₂ from the Materials Project", "solid Ba₂Ti₉O₂₀ from the Materials Project", "solid Ba₄Ti₁₃O₃₀ from the Materials Project", "solid Ba₃Ti₂₀O₄₀ from the Materials Project"], "adds_to_formation_energy_eV": 1.35}, "unpaired_electrons": {"+1": null, "0": null, "-1": null}, "capture_of_a_carrier": {"charge_before": 0, "captures": "electron", "zero_phonon_line_eV": 2.88, "relaxation_energy_eV": 1.34, "mean_phonon_energy_meV": 52, "huang_rhys_factor": 26.0, "classical_barrier_to_nonradiative_capture_eV": 0.44, "emission_peak_if_radiative_eV": 1.54, "emission_width_at_300_K_eV": 0.71}}, "structure": {"cell": {"a": 14.779, "b": 3.906, "c": 10.372, "beta": 133.64}, "sites": [["Ba", "4i", 0.4267, 0, 0.1461], ["Ti", "4i", 0.1182, 0, 0.5467], ["Ti", "4i", 0.1665, 0, 0.2333], ["O", "2a", 0, 0, 0], ["O", "4i", 0.0618, 0, 0.6602], ["O", "4i", 0.1194, 0, 0.35], ["O", "4i", 0.3045, 0, 0.7565], ["O", "4i", 0.3536, 0, 0.4359], ["F", "4i", 0.2154, 0, 0.0759]], "relaxed_in": "r²SCAN", "starting_structure": "a guess, made by putting other elements into another crystal's structure, and relaxing or resizing it with learned potentials"}, "ground_state": {"method": "r²SCAN", "program": "our DFT code", "energy_above_hull_meV_per_atom": 2, "magnetic_order": "none"}, "notes_on_the_results": {"notes": ["Aligned by the mean electrostatic potential, HSE06's valence-band top lies 0.70 eV below r²SCAN's, and its conduction-band bottom 0.52 eV above r²SCAN's, whose gap is 2.90 eV with the supercell's settings. Unless it is said below, a deep level stays put while those edges move, so its depth changes by that edge's shift.", "The formation energies and levels are from single points in our DFT code with r²SCAN, at the same k-point, on the structures that VASP relaxed: the perfect cell's and the defect's at charges of +1, 0 and −1. The elements' energies are our DFT code's too, as the chemical potentials are. The structures, the spins, the orbitals that decide which states count and the relaxation that follows a capture are VASP's. So are r²SCAN's own gap and band edges above, and the energy by which the perfect crystal traps a carrier, which therefore compares only roughly with the energies here.", "It isn't clear whether one of its orbitals shifts with a band edge from r²SCAN to HSE06, which leaves its donor level unsettled.", "At a charge of −1, it has 1 Ti at 1.78 Å and 3 Ba at 2.64 to 2.72 Å, where F had 1 Ti at 2.19 Å and 3 Ba at 2.62 to 2.67 Å. At a charge of 0, with one unpaired electron and 69% of the atoms' spin on one O, it has 1 Ti at 2.01 Å and 3 Ba at 2.64 to 2.81 Å, where F had 1 Ti at 2.19 Å and 3 Ba at 2.62 to 2.67 Å. At a charge of +1, with two unpaired electrons and 54% of the atoms' spin on two O, it has 1 Ti at 1.94 Å and 3 Ba at 2.70 to 2.74 Å, where F had 1 Ti at 2.19 Å and 3 Ba at 2.62 to 2.67 Å.", "These energies put the crystal 2 meV per atom above its competing phases of other formulas, which is within the functional's error, so it is taken as level with them, which narrows the chemical potentials' range or fixes them.", "At a charge of 0 the defect can capture an electron from the conduction-band bottom, which frees 2.88 eV. The atoms then move, by 2.9 amu^½ Å in mass-weighted distance, and give 1.34 eV to phonons, so the emission peaks at 1.54 eV. Of that relaxation, 0.36 eV is the correction for the cell's size, mostly for the ions' polarisation beyond it. The motion and its forces are only those within the cell. By the forces that set off that motion, the phonons' mean energy is 52 meV, and so the Huang–Rhys factor is 26. That makes the band 0.62 eV wide at half its height in the cold, and 0.71 eV at 300 K. The two states' parabolas cross 0.44 eV up, which is the classical barrier to capture without light. Any error in HSE06's gap passes into these energies. Stiff modes rule the phonons' mean energy, so the Huang–Rhys factor is a lower bound. The electron is taken from its band's edge, though by this method it first traps itself in this crystal, by 0.30 eV, which would lower the zero-phonon line by as much. In our tests in GaN, this method's emission peaks were 0.15 to 0.9 eV too low.", "F₂ and O₂ are taken as no richer than at 1000 K and 1 bar, and all else is at 0 K. With the Fermi level less than 0.93 eV below the conduction-band bottom its energy is below zero, so it would form until it had pushed the Fermi level back.", "At a charge of +1 this O may be lower if it bonds to a chalcogen atom of the host's, which the search didn't try at that charge. So the values that this is likeliest to change aren't given, and the others are for the structures that were found.", "With two or more holes, this defect may have a lower structure than the search found, since the atoms around it can then bond or move in more ways than were tried. So the values that this is likeliest to change aren't given, and the others are for the structures that were found."]}, "run_times": {"this_property": ["Our DFT code, r²SCAN single point (17 atoms, 48 k-points): 12 s on 4 vCPUs (Intel Xeon).", "Our DFT code, HSE06 single point with band energies (17 atoms, 60 k-points, bands at 6 k-points): 3.1 min on 16 vCPUs (Intel Xeon).", "Our DFT code, r²SCAN single point with band energies (17 atoms, 81 k-points, bands at 4 k-points): 19 s on 4 vCPUs (AMD EPYC).", "Our DFT code, r²SCAN DFPT Γ-point phonons, permittivity and Born charges with their ground state (17 atoms, 48 k-points, further k-points of its own for the field's response): 38 s on 16 vCPUs (Intel Xeon).", "pydefect, finite-size charge corrections, 12 runs: 2 to 3 s each on 4 vCPUs (AMD EPYC), summing to 34 s.", "Our DFT code, r²SCAN single point, 4 runs (85 atoms, 1 k-point): from 29 s to 2.0 min (spin-polarised, charged cell) on 4 vCPUs (Intel Xeon), summing to 4.9 min.", "Its runs, timed or not, include those on the perfect crystal, and any on an element, but not those behind its hull of competing phases."]}}